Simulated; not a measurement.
{"title": "HBr splitting its H–Br bond, from starts over Hf and O, on fluorinated monoclinic HfO₂(001), with 7.6 bridging F per nm²", "sort": "an etchant's dissociation", "process": "chemical etching, by neutral molecules or atoms in a vacuum, with no ions, light or solvent", "equation": "the surface + HBr(g) → Br (on 1 Hf) + H (on 1 O)", "notation": "A star marks an atom that is bound to the rest of the solid, a dot a dangling bond, and (g) one molecule or atom in the gas.", "surface": "fluorinated monoclinic HfO₂(001), with 7.6 bridging F per nm².", "molecules": ["HBr, hydrogen bromide"], "series": [{"series": "A molecule parts over two of the surface's atoms (the proton's relay: none; the surface: fluorinated monoclinic HfO₂(001), with 7.6 bridging F per nm²; the atoms to which its halves are drawn: Hf and O)", "what_changes": "the etchant", "here": "HBr"}, {"series": "A molecule parts over two of the surface's atoms (the etchant: HBr; the proton's relay: none; the atoms to which its halves are drawn: a cation and O)", "what_changes": "the surface and its site", "here": "fluorinated monoclinic HfO₂(001), with 7.6 bridging F per nm²; Hf and O"}], "method": {"slab": "The slab was cut from the bulk crystal, with 4 trilayers, of which the lowest is held. Water was split on it, at places that were sought with the learned potential PET-MAD and ranked in r²SCAN+rVV10, and each OH was then replaced by F. Its back has the same ending, which is held too. For this record DFT relaxed all but the 28 held atoms of the slab's 104 (Hf₃₂O₅₆F₁₆), in a periodic cell of 10.18 by 10.37 Å at 90° (1.06 nm²) that is 27.5 Å high.", "dft": "Plane-wave PAW DFT, with a cutoff of 570 eV (around which the plane waves fade out), the Γ point alone, Gaussian smearing of 0.01 eV and a dipole correction. Each gas is one molecule in a box, at the same cutoff. Structures were converged on r²SCAN+rVV10's own forces, to 0.03 eV/Å unless a doubt says otherwise, by our optimiser, in which a learned potential only chooses the next point. Each energy is then a single point with a search for lower electronic states, magnetic ones included. The values in HSE06-D3(BJ), rev-vdW-DF2, RPBE and ωB97M-V are such single points on r²SCAN+rVV10's structures, and not those methods' own minima or saddles. RPBE has no dispersion term, so can put a state that dispersion binds, as it does a large adsorbed molecule, far too high. The values on a finer k-mesh are single points on the same structures.", "search": "Paths were searched with the potential PET-MAD (PET-MAD-S 1.6, learned from r²SCAN without spin), with D3(BJ) added. From 4 choices of reacting atoms it relaxed 80 poses with the bonds half made, tried to climb from 4 of them to saddles, and drove the bonds from 10 other starts, and found 10 paths, repeats included. The choices were of these sorts: over two bonded atoms; over two atoms that aren't bonded. 3 of the lowest paths were then tried in DFT. The record gives one that runs downhill from the gas if there is one, and otherwise the lowest, preferring those without side reactions. A lower path, or another reaction altogether, may exist. Any barrier between the gas and the path's start wasn't searched for in DFT. Beside those counts, a second search from 24 new starts, with another learned potential, offered DFT two further paths.", "zero_point_terms": "They are harmonic, from the vibrations of 10 atoms at and around the reacting bonds, with all the others held.", "warnings": "The optimiser's points go through the program's interface for dynamics, which can warn of a trajectory's energy whenever the search jumps to an unrelated structure. A real change of electronic state at a given structure shows against its single point, and is then listed as a doubt."}, "known_errors": ["This sort of step hasn't been checked against measurements. Where 17 saddles from the same search were set against experiments, mostly for small molecules on silicon and metals, r²SCAN+rVV10's energy from the gas was off by 0.38 eV on average (70% of their mean size), and too low in 16.", "In a random 44 steps with a whole barrier, a harder search from another seed moved that by a mean 0.04 eV (3%), and lowered no highest saddle by over 0.05 eV, but in two it found only a barrier 0.3 or 0.5 eV (5 or 48%) higher. Of eight with a partial or stray path, it lowered one by 1.05 eV (75% of those barriers' mean). Of 11 with no barrier, it gave a saddle in one. ", "Energies are electronic ones, extrapolated to no smearing, with no zero-point, thermal or entropy terms and no spin–orbit coupling. They hold for this slab and coverage, and the slab's size wasn't varied for this case."], "doubts": ["Some of these results are doubtful; see the notes after them."], "reacting_bonds": {"mechanism_searched": "The molecule's Br is drawn towards Hf, but may end elsewhere. Its H is drawn towards O, but may end elsewhere.", "site_and_mechanism": "over two bonded atoms", "bonds_to_break": ["Br105–H106"], "pairs_that_the_search_drew_together": ["Hf89–Br105", "O99–H106"]}, "outcome": "No barrier was found along this path. DFT followed it downhill to the reacted state. It starts 0.60 eV below the reactants apart, with the gas's nearest atom 2.0 Å from one of the surface's. That took a rough scan of the bonds' lengths out of a shallow minimum, which rose by no more than 0.01 eV.", "values": [{"quantity": "barrier from the path's start to its end", "definition": "No saddle was found, in r²SCAN+rVV10. The other methods didn't test that.", "eV": {"r²SCAN+rVV10": 0.0}}, {"quantity": "adsorption energy", "definition": "The energy of the path's start less that of the reactants apart. It's negative where the gas binds, before it reacts. Only places near the reacting sites were searched.", "eV": {"r²SCAN+rVV10": -0.6, "HSE06-D3(BJ)": -0.6, "rev-vdW-DF2": -0.48, "RPBE": 0.03, "ωB97M-V": -0.59, "r²SCAN+rVV10 on a finer k-mesh": -0.6}, "agreement": "The slab's 4 methods with dispersion agree on the sign, and span 0.12 eV, or 20% of r²SCAN+rVV10's value.", "zero_point_term_to_add_eV": {"r²SCAN+rVV10": 0.02}}, {"quantity": "reaction energy", "definition": "The energy of the path's end less that of the reactants apart. It's negative where the step releases energy. The product is the minimum in which this path ends, and may not be the lowest.", "eV": {"r²SCAN+rVV10": -1.44, "HSE06-D3(BJ)": -1.51, "rev-vdW-DF2": -1.17, "RPBE": -0.57, "ωB97M-V": -1.49, "r²SCAN+rVV10 on a finer k-mesh": -1.44}, "agreement": "The slab's 4 methods with dispersion agree on the sign, and span 0.34 eV, or 24% of r²SCAN+rVV10's value. RPBE, without dispersion, has the same sign as r²SCAN+rVV10.", "zero_point_term_to_add_eV": {"r²SCAN+rVV10": 0.15}}], "notes": ["A separate search over sites and conformers found no product of this equation alone that lies more than 0.05 eV below this path's."], "states": {"about": "All of these are r²SCAN+rVV10's, unless a key names another method. An atom's number is its place in the cell, and a bonded neighbour is any atom within about 1.3 times the sum of the covalent radii, which at a saddle can be a mere contact. Energies count from the surface before the step, with any arriving gas far away. Stiff vibrations are the harmonic ones above 1300 cm⁻¹, of the atoms around the reacting bonds alone. A slab's gap and edges are those of the whole thin slab at its k-points, surface states and underside included, so they aren't the material's own. Where a molecule has no bound empty level, its LUMO is a state of its box. The dipole is the whole cell's, and is positive where its positive end is on top.", "in_order": [{"state": "the surface before the step", "is": "a minimum", "bonded_neighbours_Å": {"Hf89": "O99 1.92, O81 2.03, O77 2.10, O75 2.16, F103 2.09, F94 2.12", "O99": "Hf89 1.92, Hf88 1.96"}, "bader_charges_e": {"Hf89": 2.72, "O99": -1.22}, "gap_eV": {"r²SCAN+rVV10": 4.79, "HSE06-D3(BJ)": 5.96}, "band_edges_from_the_vacuum_eV": {"r²SCAN+rVV10": {"highest_filled": -8.08, "lowest_empty": -3.28}, "HSE06-D3(BJ)": {"highest_filled": -8.86, "lowest_empty": -2.9}}, "dipole_e_Å": 0.01}, {"state": "the arriving gas", "is": "a molecule of HBr", "lengths_Å": {"Br105–H106": 1.42}, "stiff_vibrations_per_cm": [2637], "bonded_neighbours_Å": {"Br105": "H106 1.42", "H106": "Br105 1.42"}, "bader_charges_e": {"Br105": -0.13, "H106": 0.13}, "homo_lumo_gap_eV": {"r²SCAN+rVV10": 6.8, "HSE06-D3(BJ)": 7.31}}, {"state": "the path's start", "is": "a minimum", "energy_eV": -0.6, "lengths_Å": {"Br105–H106": 1.44, "Hf89–Br105": 3.04, "O99–H106": 2.01}, "stiff_vibrations_per_cm": [2413], "bonded_neighbours_Å": {"Hf89": "O99 1.95, O81 2.04, O77 2.11, O75 2.20, F103 2.09, F94 2.13, Br105 3.04", "O99": "Hf89 1.95, Hf88 1.96", "Br105": "H106 1.44, Hf89 3.04", "H106": "Br105 1.44"}, "bader_charges_e": {"Hf89": 2.72, "O99": -1.24, "Br105": -0.18, "H106": 0.24, "sum over the atoms from the gas": 0.05}, "gap_eV": {"r²SCAN+rVV10": 4.79, "HSE06-D3(BJ)": 5.96}, "dipole_e_Å": 0.17}, {"state": "the path's end", "is": "a minimum", "energy_eV": -1.44, "lengths_Å": {"Br105–H106": 2.45, "Hf89–Br105": 2.62, "O99–H106": 0.97}, "stiff_vibrations_per_cm": [3643], "bonded_neighbours_Å": {"Hf89": "O81 2.03, O99 2.11, O77 2.19, O75 2.29, F94 2.08, F103 2.10, Br105 2.62", "O99": "H106 0.97, Hf88 2.08, Hf89 2.11", "Br105": "Hf89 2.62", "H106": "O99 0.97"}, "bader_charges_e": {"Hf89": 2.73, "O99": -1.29, "Br105": -0.64, "H106": 0.63, "sum over the atoms from the gas": -0.01}, "gap_eV": {"r²SCAN+rVV10": 3.7, "HSE06-D3(BJ)": 4.61}, "dipole_e_Å": -0.17}]}, "structures": {"about": "Positions in Å of the reacting groups and the atoms that hold them, with the vacuum along +z. The minima and saddles are r²SCAN+rVV10's. The slab is periodic in its plane, so two bonded atoms may be printed a cell apart.", "the path's start": "O75 2.71 1.29 13.66; O77 3.18 -1.23 13.96; O81 5.06 1.66 14.65; Hf88 1.64 2.79 14.99; Hf89 3.72 0.28 15.33; F94 5.37 -1.01 15.72; O99 2.37 1.41 16.18; F103 2.73 -1.20 16.43; Br105 4.83 1.24 17.99; H106 3.49 1.74 17.82", "the path's end": "O75 2.68 1.31 13.75; O77 3.21 -1.23 13.98; O81 5.06 1.63 14.62; Hf88 1.60 2.84 14.89; Hf89 3.80 0.27 15.46; F94 5.37 -1.07 15.66; O99 2.17 1.37 16.24; F103 2.69 -1.22 16.43; Br105 4.72 1.05 17.79; H106 2.41 1.59 17.16"}, "notes_on_the_results": {"doubts": ["A form in which half of the F have changed places with O is lower by about 0.01 eV for each F."]}, "run_times": ["search for the step's paths with the learned potential PET-MAD and D3(BJ) (106 atoms): 777 s on 16 vCPUs (AMD EPYC).", "starts for a second search with the learned potential PET-MAD and D3(BJ) (106 atoms): 342 s on 8 vCPUs (AMD EPYC).", "searches for saddles and their ends with a learned potential, and not DFT (106 atoms): 13 s on one shared H100.", "single points on a second search's paths with the learned potential PET-MAD and D3(BJ) (106 atoms): 77 s on 4 vCPUs (AMD EPYC).", "r²SCAN+rVV10 relaxation, with the learned potential PET-MAD choosing the steps, 4 runs (104 to 106 atoms): 54 to 220 s each on 16 vCPUs (AMD EPYC, Intel Xeon).", "r²SCAN+rVV10 single point, with a search for lower electronic states, 7 runs (104 to 106 atoms): 98 to 331 s each on 16 vCPUs (AMD EPYC, Intel Xeon).", "r²SCAN+rVV10 relaxation of a molecule in the DFT code, with the learned potential PET-MAD choosing the steps (2 atoms): 16 s on 8 vCPUs (AMD EPYC).", "r²SCAN+rVV10 single point of a molecule in the DFT code, with a search for lower electronic states, 2 runs (2 atoms): 15 to 19 s each on 8 vCPUs (AMD EPYC).", "r²SCAN+rVV10 search for saddles and their ends in the DFT code, with the learned potential PET-MAD choosing the steps (106 atoms): 668 s on 16 vCPUs (AMD EPYC).", "search for the lowest product with the learned potential PET-MAD and D3(BJ) (106 atoms): 522 s on 16 vCPUs (AMD EPYC).", "rev-vdW-DF2 single point of a molecule in the DFT code, with a search for lower electronic states (2 atoms): 18 s on 8 vCPUs (AMD EPYC).", "RPBE single point of a molecule in the DFT code, with a search for lower electronic states (2 atoms): 8 s on 8 vCPUs (AMD EPYC).", "HSE06-D3(BJ) single point of a molecule in the DFT code, with a search for lower electronic states (2 atoms): 16 s on 8 vCPUs (AMD EPYC).", "ωB97M-V single point of a molecule in the DFT code, with a search for lower electronic states (2 atoms): 47 s on 8 vCPUs (AMD EPYC).", "rev-vdW-DF2 single point, with a search for lower electronic states (104 atoms): 61 s on 16 vCPUs (AMD EPYC).", "RPBE single point, with a search for lower electronic states (104 atoms): 49 s on 16 vCPUs (AMD EPYC).", "HSE06-D3(BJ) single point, with a search for lower electronic states (104 atoms): 26 s on one H200.", "ωB97M-V single point, with a search for lower electronic states (104 atoms): 38 s on one H200.", "rev-vdW-DF2 single points on 2 structures in the DFT code, with a search for lower electronic states (106 atoms): 146 s on 16 vCPUs (AMD EPYC).", "RPBE single points on 2 structures in the DFT code, with a search for lower electronic states (106 atoms): 189 s on 16 vCPUs (AMD EPYC).", "HSE06-D3(BJ) single points on 2 structures in the DFT code, with a search for lower electronic states (106 atoms): 47 s on one H200.", "ωB97M-V single points on 2 structures in the DFT code, with a search for lower electronic states (106 atoms): 99 s on one H200.", "r²SCAN+rVV10 single points on 2 structures in the DFT code, with a search for lower electronic states (106 atoms): 779 s on 16 vCPUs (AMD EPYC).", "r²SCAN+rVV10 force constants by finite differences in the DFT code, 3 runs (104 to 106 atoms): 586 to 795 s each on 16 vCPUs (AMD EPYC, Intel Xeon).", "r²SCAN+rVV10 force constants by finite differences in the DFT code (2 atoms): 28 s on 8 vCPUs (AMD EPYC)."]}